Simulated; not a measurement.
{"formula": "NaAsI4", "space_group": "C2/c", "property": "orbital make-up of the electronic states", "method": {"name": "r²SCAN+rVV10, with Löwdin's projections of the states", "program": "our DFT code", "known_error": "In our tests on 61 crystals, our DFT code and VASP agreed within 0.05 eV on a centre and 1 point on a share nine times in ten, but another choice of orbitals often changes a share by 10 to 60% of itself, and typically moves a centre by 0.1 eV, or by 0.3 for an early metal's d and 0.7 for a metal's p."}, "notes": ["Our DFT code projects the states on free atoms' orbitals, made orthogonal by Löwdin's method, and our own script averages over energy, so counts and shares are approximate.", "A shell's centre is the mean energy of the middle 80% of its filled states, over all its element's atoms, and its marks are the means around their 10% and 90% points. Its count includes its share of the bonds, so a formally empty shell has one too.", "Energies are from the valence-band top, and states are counted down to −17 eV. A shell may have gaps between its marks, so its centre is a mean and needn't be a level. Weight in a distant band can pull a mark far out, and the centre too.", "The shares of the highest filled and the lowest empty state are means over any states that are degenerate with them. Those within 0.3 eV can differ, since a flatter band nearby can outweigh that state.", "The rest of the states lies in shells that aren't named, such as most elements' outer s, or in no orbital, as between the atoms. Most metals' empty p shells aren't projected on, so their neighbours' counts and shares take in part of that weight.", "These states are calculated without spin–orbit coupling, which would split I 5p.", "The remaining notes are on the crystal's structure and ground state.", "The gap of a halide in r²SCAN+rVV10 is typically 25 to 35% too narrow, by our tests.", "With spin–orbit coupling a gap in r²SCAN+rVV10 is usually too narrow, so it needn't be nearer the real one than the gap without."], "values": {"filled_shells": {"As 4s": {"electrons_per_atom": 2.0, "centre_eV": -10.01, "lower_mark_eV": -13.2, "upper_mark_eV": -2.6}, "As 4p": {"electrons_per_atom": 2.7, "centre_eV": null, "lower_mark_eV": null, "upper_mark_eV": -2.3}, "I 5p": {"electrons_per_atom": 5.3, "centre_eV": -1.35, "lower_mark_eV": -3.5, "upper_mark_eV": -0.3}}, "shares_within_0.3_eV_of_the_valence_band_top_percent": {"I 5p": 95, "As 4s": 4, "As 4p": 1, "the rest": 1}, "shares_within_0.3_eV_of_the_conduction_band_bottom_percent": {"As 4p": 51, "I 5p": 37, "the rest": 12}, "shares_of_the_highest_filled_state_percent": {"I 5p": 86, "As 4s": 11, "As 4p": 2, "the rest": 1}, "shares_of_the_lowest_empty_state_percent": {"As 4p": 49, "I 5p": 36, "the rest": 15}}, "structure": {"cell": {"a": 8.661, "b": 16.782, "c": 7.311, "beta": 123.56}, "sites": [["Na", "4e", 0, 0.0738, 0.25], ["As", "4e", 0, 0.5833, 0.25], ["I", "8f", 0.213, 0.3083, 0.7277], ["I", "8f", 0.2359, 0.4388, 0.2215]], "relaxed_in": "r²SCAN+rVV10", "starting_structure": "a calculated one from the Alexandria database"}, "ground_state": {"method": "r²SCAN+rVV10", "program": "our DFT code", "energy_above_hull_meV_per_atom": 41, "magnetic_order": "none"}, "notes_on_the_results": {"notes": ["Part of As 4p lies far down, among the s bands, which pull its lower mark down to −9.3 eV, and can pull its centre too, which comes out at −3.77 eV, so neither is given as a value."]}, "run_times": {"this_property": ["Our DFT code, r²SCAN+rVV10 single point with density of states (12 atoms, 4×4×4 k-mesh, 9×9×9 k-mesh for the density of states): 88 s on 16 vCPUs (Intel Xeon)."]}}